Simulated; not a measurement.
{"material": "amorphous Ta₅₀Bi₃₀Ti₂₀ oxide", "nominal_atomic_percent": {"Bi": 9.68, "O": 67.74, "Ta": 16.13, "Ti": 6.45}, "how_its_cells_were_made": "The learned potential PET-MAD-S 1.6 cooled 6 melts of about 101 atoms (starting temperature 4400 to 4500 K) at 96 to 99 K/ps, with its pressure corrected to DFT's, to 45% of their starting temperature, and then to 300 K in a few ps. VASP, in r²SCAN+rVV10 without spin, then relaxed each glass's atoms and volume at 0 K. Springs kept the hot anions from pairing. So fast a quench leaves more disorder than a real glass has, and the composition may really crystallise or unmix.", "cell": "Number 4 of 6. One cell's values scatter about the glass's.", "atoms_in_the_cell": {"Bi": 10, "O": 69, "Ta": 16, "Ti": 7}, "structure": {"method": "A learned potential's quench, last relaxed in r²SCAN+rVV10 by our DFT code.", "cubic_cell_side_angstrom": 11.105, "positions_angstrom": {"Bi": [[1.82, 3.81, 2.23], [9.67, 5.14, 2.89], [5.69, 8.74, 2.67], [3.43, 9.1, 6.02], [7.89, 0.31, 9.72], [7.64, 10.52, 5.57], [0.57, 10.47, 8.06], [4.03, 9.96, 10.46], [5.07, 1.54, 7.92], [6.68, 5.54, 0.43]], "O": [[7.01, 2.13, 8.64], [5.87, 3.79, 5.38], [10.75, 9.39, 9.76], [5.33, 3.88, 0.44], [10.59, 9.73, 1.6], [9.58, 7.79, 0.29], [4.92, 3.74, 7.75], [8.02, 10.09, 0.69], [5.65, 6.85, 7.66], [3.16, 7.49, 2.53], [6.4, 4.82, 9.38], [1.04, 5.5, 3.56], [1.37, 9.31, 3.64], [8.84, 5.57, 9.51], [0.88, 5.48, 7.08], [1.6, 10.33, 0.79], [9.7, 9.53, 5.85], [5.6, 9.36, 6.37], [5.47, 2.41, 2.61], [5.84, 10.88, 2.38], [2.9, 7.04, 4.81], [0.54, 7.23, 5.25], [3.11, 2.35, 7.05], [2.4, 8.14, 10.84], [5.85, 6.44, 4.63], [10.21, 7.39, 7.7], [4.46, 1.45, 9.91], [4.88, 8.51, 0.74], [8.12, 1.68, 3.29], [3.69, 4.62, 4.01], [5.02, 6.11, 1.91], [10.41, 0.26, 3.62], [2.8, 2.72, 0.19], [2.0, 0.09, 9.44], [7.61, 10.23, 7.7], [6.58, 1.24, 0.36], [7.66, 4.37, 3.81], [0.22, 1.99, 10.31], [2.1, 0.72, 3.83], [0.86, 1.45, 1.67], [7.88, 7.36, 6.05], [9.15, 1.33, 0.91], [9.15, 3.04, 9.59], [6.07, 10.3, 9.56], [10.34, 3.34, 3.81], [1.6, 8.59, 7.75], [3.51, 5.35, 6.56], [0.15, 1.57, 5.84], [3.68, 0.9, 1.64], [3.78, 2.12, 4.69], [0.67, 7.42, 1.72], [7.65, 8.03, 9.18], [8.48, 1.47, 5.87], [2.32, 11.0, 6.51], [7.85, 4.54, 6.97], [8.08, 10.04, 3.12], [7.42, 7.55, 1.93], [11.07, 4.04, 1.19], [4.32, 8.88, 8.64], [1.84, 3.62, 5.36], [2.48, 5.36, 0.9], [4.07, 10.08, 4.15], [8.42, 4.06, 1.01], [5.96, 1.03, 4.74], [0.28, 6.86, 9.98], [9.65, 7.93, 3.6], [9.32, 5.74, 5.01], [4.74, 6.29, 10.35], [2.83, 6.15, 8.83]], "Ta": [[9.78, 1.76, 4.56], [4.38, 0.7, 3.48], [7.39, 5.51, 5.41], [4.67, 5.55, 8.48], [1.17, 6.85, 8.32], [1.68, 1.23, 11.03], [9.78, 7.69, 5.63], [3.53, 6.82, 0.67], [0.83, 10.85, 2.63], [0.52, 8.62, 0.24], [9.35, 7.29, 9.48], [8.9, 8.72, 2.02], [4.86, 2.14, 0.56], [2.03, 1.61, 5.61], [9.76, 2.95, 0.26], [6.19, 8.85, 8.13]], "Ti": [[7.65, 0.4, 1.8], [6.61, 2.65, 4.0], [4.04, 3.74, 5.9], [4.31, 6.21, 3.69], [1.76, 5.48, 5.45], [1.42, 7.49, 3.43], [7.78, 3.9, 8.67]]}}, "density": {"method": "The volume that VASP's r²SCAN+rVV10 gave after the learned potential's quench.", "known_error": "It was 4% from the measured density (root mean square) in 45 oxide glasses and dense films.", "g_per_cm3": 7.79}, "thermal_conductivity": {"method": "Calculated by the harmonic theory of Allen and Feldman, in r²SCAN+rVV10 without spin, by our plane-wave PAW DFT code. That relaxed the cell's atoms again at its volume, to 0.003 eV/Å, and found its force constants by perturbation theory, at 500 eV and Γ. They were interpolated to 4×4×4 wavevectors, with the long-ranged forces of the Born charges. A mode's diffusivity sums its couplings to the others by the heat flux, and we gave that sum's delta function a Gaussian's standard deviation of 1 meV, which is four spacings of the lower half of the modes. The modes have Bose–Einstein statistics, and the structure is frozen at every temperature. Anharmonicity, the long free paths of sound waves, any electrons' heat and a film's interfaces are left out.", "known_error": "It usually reads low, and it failed its check on films. For about 55 bulk oxide glasses at room temperature, it gave a median 0.8 of the measured value, and 0.65 to 1.1 for eight in ten. About a quarter of those were measured as diffusivities, which we multiplied by our own heat capacities. For 19 oxide and nitride films the median was 0.8 too, but that range was 0.5 to 1.6, and it predicted the changes between one laboratory's films no better than assuming none. In–Zn and In–Ga–Zn oxides read 0.45 to 0.75, and no oxide of Hf or Zr could be checked. Other temperatures are nearly unchecked, and the cold values can be much lower still, as Si₃N₄'s was at 100 K.", "cautions": ["Some of these results are doubtful; see the notes after them."], "at_300_k_w_per_m_k": 0.725, "along_x_y_and_z_at_300_k_w_per_m_k": [0.762, 0.678, 0.735], "by_temperature_w_per_m_k": {"100 K": 0.345, "150 K": 0.485, "200 K": 0.591, "250 K": 0.668, "300 K": 0.725, "400 K": 0.797, "500 K": 0.838, "600 K": 0.862}, "notes_on_the_results": {"cautions": ["In this cell, some interpolated modes away from Γ are imaginary, and are left out."]}}, "dielectric_response": {"method": "Perturbation theory in r²SCAN+rVV10 by our DFT code, on a shifted 2×2×2 mesh, with the ions' part from the harmonic modes at Γ. One soft mode can dominate that part in a cell.", "known_error": "These weren't themselves checked against measurements. In 356 oxide cells both constants were a median 2% above those of a method in VASP, whose static constant erred by about 25% against measured oxides. That one was 1.6 to 1.8 times too high for five of nine films with much La or Zr, and only 0.4 to 0.6 of the four highest measured constants, those of Nb₂O₅, SrTa₂O₆, LaLuO₃ and a bismuth borate.", "electronic_dielectric_constant": 5.09, "static_dielectric_constant": 30.8, "mean_born_charges_e": {"Bi": 4.55, "O": -2.61, "Ta": 6.22, "Ti": 5.03}}, "run_times": ["r²SCAN+rVV10 relaxation, perturbation theory with a field and Allen–Feldman sums in our DFT code (102 atoms): 753 s on 16 vCPUs (AMD EPYC)."]}